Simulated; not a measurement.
{"formula": "Zr2SnC", "space_group": "P6_3/mmc", "property": "band gap", "method": {"name": "HSE06, without phonons or spin–orbit coupling", "program": "dft", "known_error": "In our tests HSE06 closed several narrow gaps, of up to 0.3 eV, and an optical one of 0.75 eV. A zero can also be false where the real crystal has a lower symmetry."}, "structure": {"cell": {"a": 3.375, "c": 14.659}, "sites": [["Zr", "4f", "1/3", "2/3", 0.5851], ["Sn", "2c", "1/3", "2/3", 0.25], ["C", "2a", 0, 0, 0]], "relaxed_in": "r²SCAN", "starting_structure": "a calculated one from the Materials Project"}, "values": {"band_gap_eV": 0.0, "band_gap_with_spin_orbit_eV": null}, "ground_state": {"method": "r²SCAN", "program": "dft", "energy_above_hull_meV_per_atom": 0, "band_gap_eV": 0.0, "band_gap_with_spin_orbit_eV": 0.0, "magnetic_order": "none"}, "notes_on_the_results": {"notes": ["HSE06 with spin–orbit coupling wasn't run, since so plain a metal would have no gap with it either."]}, "run_times": {"this_property": ["HSE06 single point with band energies (8 atoms, 128 k-points, bands at 4 k-points): 78 s on 16 vCPUs (AMD EPYC)."]}}